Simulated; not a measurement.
{"formula": "K3LiSi4", "space_group": "Pnma", "property": "spin–orbit splittings at the band edges", "method": {"name": "r²SCAN with spin–orbit coupling", "program": "dft", "known_error": "In our tests on 11 semiconductors with no atom heavier than tellurium, r²SCAN's split-off energies were typically 5% under the measured ones (in Carrier and Wei, arXiv:cond-mat/0403409), while its gaps are usually too narrow, and its spin splittings have had only one test against measurement (Sakano et al., arXiv:1205.3005)."}, "notes": ["The bands, and so the gap, were made self-consistent with spin–orbit coupling, with no atom moved.", "The crystal has an inversion, which with time reversal keeps every level twofold, so no band's spins are split.", "Coordinates of k are in the reciprocal axes of the conventional cell.", "The remaining notes are on the crystal's structure and ground state.", "The gap in r²SCAN is typically 20 to 30% too narrow, by our tests."], "structure": {"cell": {"a": 7.636, "b": 9.715, "c": 12.281}, "sites": [["K", "4c", 0.1529, 0.25, 0.4006], ["K", "8d", 0.1559, 0.054, 0.6933], ["Li", "4a", 0, 0, 0], ["Si", "4c", 0.0124, 0.25, 0.916], ["Si", "4c", 0.1387, 0.25, 0.0982], ["Si", "8d", 0.2162, 0.6285, 0.4507]], "relaxed_in": "r²SCAN", "starting_structure": "a calculated one from the Materials Project"}, "values": {"r²SCAN_gap_without_the_coupling_eV": 1.94, "r²SCAN_gap_with_the_coupling_eV": 1.94, "valence_top_at": "near k = (0.42, 0, 0)", "conduction_bottom_at": "near k = (0, 0.08, 0)", "valence_spin_splitting_meV": 0, "valence_spin_splitting_coefficient_α_eV_Å": 0, "conduction_spin_splitting_meV": 0, "conduction_spin_splitting_coefficient_α_eV_Å": 0}, "ground_state": {"method": "r²SCAN", "program": "dft", "energy_above_hull_meV_per_atom": 4, "magnetic_order": "none"}, "notes_on_the_results": {"notes": ["Without the coupling, neither edge is a threefold level that lies clear of the other bands, so no split-off energy is given."]}, "run_times": {"this_property": ["r²SCAN+SOC single point with band energies (32 atoms, 12 k-points, with a search for the band edges over many further k-points): 41 s on 16 vCPUs (AMD EPYC)."]}}